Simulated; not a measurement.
{"formula": "HfZr2Ni3PdAs4", "space_group": "Pm", "property": "electric field gradients and quadrupole couplings", "method": {"name": "r²SCAN", "program": "our DFT code", "known_error": "In our tests on 74 crystals, 83 quadrupole couplings of various elements lay typically 10% from the measured ones, and within 25% four times in five, though small ones can be far off."}, "notes": ["The gradients are for atoms at rest. Vzz is the tensor's principal value of largest size. A coupling is the size of eQVzz/h, for the isotope's tabulated quadrupole moment Q (Stone, IAEA, INDC(NDS)-0833, 2021). A site's number counts its element's sites in the structure's order.", "Spin–orbit coupling is left out, which can move the gradients at and beside Hf. In our tests it moved some heavy elements' by next to nothing, and Bi's in Bi₂Se₃ by over half."], "caution": "Some of these results are doubtful; see the notes after them.", "values": {"sites": {"Hf": {"Vzz_1e21_V_per_m2": -9.32, "asymmetry": 0.0, "isotope": "177Hf", "quadrupole_coupling_size_MHz": 760, "highest_NQR_line_MHz": 163}, "Zr1": {"Vzz_1e21_V_per_m2": -4.0, "asymmetry": 0.58, "isotope": "91Zr", "quadrupole_coupling_size_MHz": 17.0, "highest_NQR_line_MHz": 4.83}, "Zr2": {"Vzz_1e21_V_per_m2": 5.81, "asymmetry": 0.86, "isotope": "91Zr", "quadrupole_coupling_size_MHz": 24.7, "highest_NQR_line_MHz": 6.69}, "Ni1": {"Vzz_1e21_V_per_m2": -1.29, "asymmetry": 0.51, "isotope": "61Ni", "quadrupole_coupling_size_MHz": 5.03, "highest_NQR_line_MHz": 2.62}, "Ni2": {"Vzz_1e21_V_per_m2": 0.7, "asymmetry": 0.75, "isotope": "61Ni", "quadrupole_coupling_size_MHz": 2.73, "highest_NQR_line_MHz": 1.49}, "Ni3": {"Vzz_1e21_V_per_m2": 3.89, "asymmetry": 0.39, "isotope": "61Ni", "quadrupole_coupling_size_MHz": 15.2, "highest_NQR_line_MHz": 7.81}, "Pd": {"Vzz_1e21_V_per_m2": null}, "As1": {"Vzz_1e21_V_per_m2": -3.03, "asymmetry": 0.93, "Vzz_axis": "along b", "isotope": "75As", "quadrupole_coupling_size_MHz": 22.8, "highest_NQR_line_MHz": 12.9}, "As2": {"Vzz_1e21_V_per_m2": -14.8, "asymmetry": 0.76, "Vzz_axis": "towards a neighbouring Zr", "isotope": "75As", "quadrupole_coupling_size_MHz": 112, "highest_NQR_line_MHz": 60.8}, "As3": {"Vzz_1e21_V_per_m2": 11.7, "asymmetry": 0.05, "Vzz_axis": "at 58° to its shortest bond (to Ni)", "isotope": "75As", "quadrupole_coupling_size_MHz": 88.2, "highest_NQR_line_MHz": 44.1}, "As4": {"Vzz_1e21_V_per_m2": 5.43, "asymmetry": 0.34, "Vzz_axis": "at 54° to its shortest bond (to Ni)", "isotope": "75As", "quadrupole_coupling_size_MHz": 40.8, "highest_NQR_line_MHz": 20.8}}}, "structure": {"cell": {"a": 6.493, "b": 3.846, "c": 7.269, "beta": 91.23}, "sites": [["Hf", "1a", 0, 0, 0], ["Zr", "1a", 0.4911, 0, 0.8564], ["Zr", "1b", 0.9419, 0.5, 0.3797], ["Ni", "1a", 0.0818, 0, 0.6333], ["Ni", "1a", 0.6177, 0, 0.2394], ["Ni", "1b", 0.8328, 0.5, 0.7472], ["Pd", "1b", 0.3198, 0.5, 0.1289], ["As", "1a", 0.2367, 0, 0.3338], ["As", "1a", 0.7075, 0, 0.5582], ["As", "1b", 0.2063, 0.5, 0.781], ["As", "1b", 0.7118, 0.5, 0.0594]], "relaxed_in": "r²SCAN", "starting_structure": "a calculated one from the Open Quantum Materials Database"}, "ground_state": {"method": "r²SCAN", "program": "our DFT code", "energy_above_hull_meV_per_atom": 38, "magnetic_order": "none"}, "notes_on_the_results": {"notes": ["In 10²¹ V/m², Vzz comes out as +2.75 (asymmetry 0.09) at Pd. That isn't given as a value, since it's what is left of large parts that cancel, on which our codes have disagreed.", "By Löwdin's projections, As2's p orbital along the axis of Vzz holds 1.36 electrons, and the two across it 1.25 each on average; As3's p orbital along the axis of Vzz holds 1.22 electrons, and the two across it 1.33 each on average; As4's p orbital along the axis of Vzz holds 1.30 electrons, and the two across it 1.31 each on average. These counts move charge from anions to cations, so they compare only between sites with like neighbours, and to about 0.03 electron. In our tests an imbalance of under 0.2 electron followed the gradient poorly.", "The gradient at Ni1, Ni2 and Ni3 is less sure than the known error says. In our repeats of gradients over 0.3 × 10²¹ V/m² that passed our other checks, our DFT code's and VASP's sizes differed by over a quarter at 17 of 48 sites of Ni and 12 of 44 of Ir, against 4% of all others.", "At Hf, Zr1, Zr2, Ni1, Ni2 and Ni3, a coarser mesh of k-points may change the gradient by up to a quarter, or by 0.04 × 10²¹ V/m² where it is small.", "Where the asymmetry is near 1, Vzz's sign and axis say little."]}, "run_times": {"this_property": ["Our DFT code, r²SCAN single point with electric field gradients, 2 runs (11 atoms): 33 s (480 k-points) and 58 s (1,008 k-points) on 16 vCPUs (AMD EPYC).", "Our DFT code, r²SCAN single point (11 atoms, 480 k-points): 41 s on 16 vCPUs (AMD EPYC).", "Together these used 35 vCPU-minutes."]}}